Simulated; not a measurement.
{"material": "amorphous Si₅₉Mg₄₁ oxide", "nominal_atomic_percent": {"Mg": 15.83, "O": 61.39, "Si": 22.78}, "how_its_cells_were_made": "The learned potential PET-MAD-S 1.6 cooled 6 melts of about 101 atoms (starting temperature 3700 to 4000 K) at 80 to 88 K/ps, with its pressure corrected to DFT's, to 45% of their starting temperature, and then to 300 K in a few ps. VASP, in r²SCAN+rVV10 without spin, then relaxed each glass's atoms and volume at 0 K. Springs kept the hot anions from pairing. So fast a quench leaves more disorder than a real glass has, and the composition may really crystallise or unmix.", "cell": "Number 2 of 6. One cell's values scatter about the glass's.", "atoms_in_the_cell": {"Mg": 16, "O": 62, "Si": 23}, "structure": {"method": "A learned potential's quench, last relaxed in r²SCAN+rVV10 by our DFT code.", "cubic_cell_side_angstrom": 10.735, "positions_angstrom": {"Mg": [[4.38, 3.07, 0.49], [10.67, 5.51, 4.86], [7.64, 6.9, 8.58], [9.71, 0.96, 4.89], [5.47, 3.55, 3.99], [3.65, 1.62, 2.86], [10.02, 2.06, 7.81], [1.3, 6.93, 1.74], [6.51, 7.28, 3.2], [4.19, 5.62, 1.79], [2.11, 3.86, 7.79], [0.02, 8.1, 9.54], [7.4, 2.67, 9.82], [7.78, 5.51, 5.81], [9.9, 4.66, 10.59], [3.94, 9.02, 2.66]], "O": [[5.33, 2.43, 2.24], [1.37, 2.06, 7.63], [7.32, 7.27, 4.98], [0.21, 8.33, 0.7], [10.29, 9.54, 3.0], [0.96, 9.24, 5.15], [9.67, 5.74, 6.6], [6.89, 8.24, 7.45], [7.95, 4.56, 10.34], [8.67, 1.24, 9.2], [10.38, 1.84, 3.32], [7.64, 5.77, 1.97], [3.92, 6.12, 8.36], [9.6, 4.05, 1.87], [3.24, 7.1, 1.02], [9.28, 10.35, 0.63], [6.61, 3.96, 5.57], [2.3, 7.89, 9.39], [3.06, 4.15, 1.49], [7.09, 0.58, 3.1], [3.93, 1.34, 8.0], [2.4, 10.36, 7.02], [4.62, 7.81, 4.0], [3.43, 3.1, 4.19], [6.49, 2.2, 7.57], [10.23, 3.99, 8.61], [7.44, 3.24, 3.03], [10.24, 0.36, 6.8], [0.34, 8.72, 7.58], [5.5, 5.05, 0.53], [6.51, 9.75, 5.17], [0.96, 4.1, 3.4], [2.89, 5.72, 3.91], [5.95, 1.61, 5.1], [8.89, 5.05, 4.22], [4.37, 3.82, 7.5], [5.36, 5.49, 3.43], [4.6, 5.89, 5.94], [9.64, 6.51, 9.11], [7.15, 7.1, 10.51], [7.04, 9.8, 10.25], [7.53, 1.77, 0.76], [4.51, 10.72, 3.57], [1.99, 0.31, 9.51], [8.86, 9.11, 6.09], [3.26, 1.42, 0.96], [0.27, 7.02, 3.65], [4.91, 8.26, 9.97], [5.45, 2.68, 9.73], [2.55, 7.73, 6.74], [9.23, 9.5, 8.88], [8.59, 2.15, 5.99], [0.91, 5.42, 0.44], [1.01, 0.1, 1.21], [3.22, 9.61, 0.57], [1.61, 4.44, 5.82], [2.51, 3.7, 9.74], [5.92, 8.44, 1.68], [1.26, 5.85, 8.08], [6.56, 5.49, 7.76], [2.04, 8.64, 2.84], [0.82, 2.89, 0.99]], "Si": [[5.02, 5.34, 7.39], [1.86, 4.08, 0.41], [4.33, 6.32, 4.43], [3.43, 8.17, 10.59], [5.96, 0.2, 4.24], [6.99, 5.55, 0.43], [5.02, 2.48, 8.22], [7.02, 2.48, 6.04], [9.73, 9.69, 7.31], [1.63, 9.05, 6.58], [2.54, 6.87, 8.11], [0.71, 8.56, 3.7], [2.37, 0.89, 8.04], [2.3, 4.22, 4.38], [8.47, 10.57, 9.99], [2.36, 0.27, 0.35], [6.89, 1.92, 2.16], [0.09, 3.06, 2.44], [8.38, 4.54, 2.83], [6.27, 8.5, 0.11], [7.3, 8.55, 5.96], [10.34, 5.5, 8.02], [10.56, 9.76, 1.39]]}}, "density": {"method": "The volume that VASP's r²SCAN+rVV10 gave after the learned potential's quench.", "known_error": "It was 4% from the measured density (root mean square) in 45 oxide glasses and dense films.", "g_per_cm3": 2.72}, "thermal_conductivity": {"method": "Calculated by the harmonic theory of Allen and Feldman, in r²SCAN+rVV10 without spin, by our plane-wave PAW DFT code. That relaxed the cell's atoms again at its volume, to 0.003 eV/Å, and found its force constants by perturbation theory, at 500 eV and Γ. They were interpolated to 4×4×4 wavevectors, with the long-ranged forces of the Born charges. A mode's diffusivity sums its couplings to the others by the heat flux, and we gave that sum's delta function a Gaussian's standard deviation of 1.4 meV, which is four spacings of the lower half of the modes. The modes have Bose–Einstein statistics, and the structure is frozen at every temperature. Anharmonicity, the long free paths of sound waves, any electrons' heat and a film's interfaces are left out.", "known_error": "It usually reads low, and it failed its check on films. For about 55 bulk oxide glasses at room temperature, it gave a median 0.8 of the measured value, and 0.65 to 1.1 for eight in ten. About a quarter of those were measured as diffusivities, which we multiplied by our own heat capacities. For 19 oxide and nitride films the median was 0.8 too, but that range was 0.5 to 1.6, and it predicted the changes between one laboratory's films no better than assuming none. In–Zn and In–Ga–Zn oxides read 0.45 to 0.75, and no oxide of Hf or Zr could be checked. Other temperatures are nearly unchecked, and the cold values can be much lower still, as Si₃N₄'s was at 100 K.", "at_300_k_w_per_m_k": 1.1, "along_x_y_and_z_at_300_k_w_per_m_k": [1.06, 1.03, 1.2], "by_temperature_w_per_m_k": {"100 K": 0.519, "150 K": 0.75, "200 K": 0.908, "250 K": 1.02, "300 K": 1.1, "400 K": 1.2, "500 K": 1.26, "600 K": 1.3}}, "dielectric_response": {"method": "Perturbation theory in r²SCAN+rVV10 by our DFT code, on a shifted 2×2×2 mesh, with the ions' part from the harmonic modes at Γ. One soft mode can dominate that part in a cell.", "known_error": "These weren't themselves checked against measurements. In 356 oxide cells both constants were a median 2% above those of a method in VASP, whose static constant erred by about 25% against measured oxides. That one was 1.6 to 1.8 times too high for five of nine films with much La or Zr, and only 0.4 to 0.6 of the four highest measured constants, those of Nb₂O₅, SrTa₂O₆, LaLuO₃ and a bismuth borate.", "electronic_dielectric_constant": 2.5, "static_dielectric_constant": 6.47, "mean_born_charges_e": {"Mg": 2.05, "O": -1.69, "Si": 3.13}}, "run_times": ["r²SCAN+rVV10 relaxation, perturbation theory with a field and Allen–Feldman sums in our DFT code (101 atoms): 401 s on 16 vCPUs (AMD EPYC)."]}